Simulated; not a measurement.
{"formula": "Sc5Se4S", "space_group": "Immm", "property": "relaxed structure and formation energy", "method": {"name": "r²SCAN", "program": "our DFT code", "known_error": "On compounds other than oxides and halides in our tests, it missed measured formation enthalpies by 0.06 eV per atom and volumes by 1.6% on average. Its competing phases and elements may have used one too. Put on one zero, their energies agreed within 0.13 meV per atom in nine of ten, but about one magnetic run in fifty ended in another state."}, "notes": ["A learned potential took the relaxation's first steps, and DFT finished it. No distortion of lower symmetry was looked for, except any that an order of spins or orbitals brings, so the crystal may be unstable against one.", "The hull is built from a list of measured and predicted phases of these elements, in the same method. Most of those were relaxed by a learned potential and then loosely by DFT, which in a few left the potential's cell as it was.", "In our tests the cohesive energies of 22 transition metals missed by 0.4 eV per atom on average, and a compound carries its elements' errors in proportion.", "The states at the Fermi level are averaged over about 0.1 eV.", "A label such as Sc1 counts that element's sites, in the structure's order.", "The formation energy is relative to hcp Sc (ferromagnetic in r²SCAN, unlike the real metal; the moments lower it by about 40 meV per atom), trigonal Se and orthorhombic S₈."], "structure": {"cell": {"a": 3.816, "b": 5.415, "c": 19.179}, "sites": [["Sc", "2a", 0, 0, 0], ["Sc", "4i", 0, 0, 0.2015], ["Sc", "4i", 0, 0, 0.4091], ["Se", "4j", 0.5, 0, 0.1005], ["Se", "4j", 0.5, 0, 0.3034], ["S", "2d", 0.5, 0, 0.5]], "relaxed_in": "r²SCAN", "before_relaxation": {"source": "a calculated one from the Alexandria database", "space_group": "Immm", "cell": {"a": 3.826, "b": 5.412, "c": 19.317}, "sites": [["Sc", "2a", 0, 0, 0], ["Sc", "4i", 0, 0, 0.2026], ["Sc", "4i", 0, 0, 0.4094], ["Se", "4j", 0.5, 0, 0.1008], ["Se", "4j", 0.5, 0, 0.3041], ["S", "2d", 0.5, 0, 0.5]]}}, "values": {"formation_energy_eV_per_atom": -1.858, "energy_above_hull_meV_per_atom": 50, "cohesive_energy_eV_per_atom": 5.18, "band_gap_eV": 0.0, "states_at_fermi_level_per_eV_per_atom": 0.6, "unenhanced_sommerfeld_coefficient_mJ_per_K2_per_mol_of_atoms": 1.41, "density_g_per_cm3": 4.8, "volume_Å3_per_atom": 19.81, "magnetic_order": "none", "dimensions_of_bonding": 3, "is_polar": false, "nearest_neighbours_Å": {"Sc–S": 2.58, "Sc–Se": 2.71}, "neighbours": {"Sc1": "2 S at 2.71 Å and 4 Se at 2.71 Å [ScS₂Se₄ octahedron]", "Sc2": "6 Se (2 at 2.71, 2 at 2.72 and 2 at 2.73 Å) [ScSe₆ octahedron]", "Sc3": "2 S at 2.58 Å, 4 Se (2 at 2.71 and 2 at 2.78 Å) and 1 Sc at 3.49 Å [ScS₂Se₄ octahedron, angles 87 to 95°]", "Se1": "6 Sc (4 at 2.71 and 2 at 2.72 Å)", "Se2": "6 Sc (2 at 2.71, 2 at 2.73 and 2 at 2.78 Å)", "S": "6 Sc (4 at 2.58 and 2 at 2.71 Å)"}, "lowest_mixture_of_other_formulas": [{"formula": "ScSe", "space_group": "P6_3/mmc", "share_of_atoms": 0.6, "formation_energy_eV_per_atom": -1.836, "structure_is_by_analogy": true}, {"formula": "Sc2SeS", "space_group": "P6_3/mmc", "share_of_atoms": 0.4, "formation_energy_eV_per_atom": -2.017, "structure_is_by_analogy": true}], "energy_above_that_mixture_meV_per_atom": 50}, "repeats": [{"of": "relaxation and ground state", "report": ["VASP relaxed Sc₅Se₄S again in r²SCAN, from our DFT code's structure but with its own starting spins, with VASP's own PAW files and energies of the elements. Our DFT code's values are in brackets.", "It has space group Immm, with a = 3.810 Å (3.816 Å), b = 5.411 Å (5.415 Å), c = 19.224 Å (19.179 Å), and no atom shifted by more than 0.008 Å within the cell.", "Formation energy: −1.855 eV per atom (−1.858).", "Volume: 19.82 Å³ per atom (19.81).", "Gap: 0.00 eV (0.00)."], "run_times": {"this_calculation": ["The learned potential PET-OMat, finite-difference Hessian to precondition DFT's relaxation, 3 runs (10 atoms): 7 to 8 s each on 4 vCPUs (Intel Xeon), summing to 23 s."]}}], "notes_on_the_results": {"notes": ["Another structure of this formula, one from Alexandria in space group I4/m, lies 14 meV per atom below the crystal. That structure has a formation energy of −1.872 eV per atom and 19.9 Å³ per atom, and is listed with 10 atoms in its primitive cell. On its own mesh of k-points, that structure's gap is zero in r²SCAN.", "The ScSe in the mixture lies 33 meV per atom below a measured form, which is in space group Fm-3m (COD 1537916).", "No lower state came from starting with parallel or opposed spins."]}, "run_times": {"relaxation_and_ground_state": ["The learned potential PET-MAD, first guess at the structure, which DFT may not use (10 atoms): 9 s on 4 vCPUs (Intel Xeon).", "Our DFT code, r²SCAN single point, 12 runs (10 atoms): from 11 s (160 k-points, light settings) to 31 s (160 k-points, spin-polarised, light settings) on 4 vCPUs (AMD EPYC), summing to 4.0 min.", "Our DFT code, r²SCAN single point, 2 runs (20 atoms, 100 k-points, spin-polarised, light settings): 15 to 18 s each on 16 vCPUs (AMD EPYC).", "Our DFT code, r²SCAN relaxation, 2 runs (10 atoms): 10 s (240 k-points, 4 steps) and 17 s (480 k-points, 5 steps) on 16 vCPUs (AMD EPYC).", "Our DFT code, r²SCAN single point with band energies (10 atoms, 200 k-points, bands at 216 k-points): 13 s on 16 vCPUs (AMD EPYC).", "Together these used 36 vCPU-minutes."]}}